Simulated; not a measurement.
{"property": "formation energy and charge levels of a defect in a 2D semiconductor or insulator", "host": "monolayer TiS₃ (ZrSe₃ type)", "formula": "TiS3", "defect": "S on a site of Ti", "symbol": "S_Ti", "series": ["Atoms on a site of Ti, in monolayer TiS₃, with what is put in changing", "Monolayers with S on the site of a cation, with the host changing"], "method": "Plane-wave PAW DFT in our DFT code, on a free-standing monolayer that repeats only in its plane, with no symmetry and no vibrations. r²SCAN+rVV10 made 87 rough relaxations in a cell of 64 sites at one k-point, from different sites, remade bonds, random moves and net spins, and from the lowest neutral shapes among 120 relaxations in the learned potential PET-MAD and in another. r²SCAN+rVV10 relaxed the lowest few at each charge in the main cell of 192 sites at Γ, and HSE06, which has no dispersion here, relaxed the lowest few of those, and each charge's shape at the next. r²SCAN+rVV10 also tried HSE06's lowest. rev-vdW-DF2 relaxed only r²SCAN+rVV10's lowest, or failing that HSE06's. Each of these three functionals has its own lattice, which is held. Forces were brought under 0.025 eV/Å. The charges from −2 to +2 were tried. The screened hybrid is a single point on HSE06's structure. It is r²SCAN with a share of exact exchange that follows the sheet's calculated screening, from 8% at short range to 100% at long range. Spin–orbit coupling is only in the values that name it, which are single points with any moment along the normal. Each listed charge's lowest state in the main cell was tested by our DFT code's search for lower electronic states. A charged cell is corrected to a lone defect by our own form of the dielectric-slab correction (after Komsa and others, Phys. Rev. X 4, 031044), with r²SCAN+rVV10's static polarisabilities and the far atoms' potentials.", "lab_check_and_known_error": "This kind missed its lab check for levels, sites and ionisation energies, and passed it for the type of doping. The levels were measured by tunnelling in Mo and W dichalcogenides on substrates, while these sheets are free, and are themselves uncertain by 0.1 to 0.35 eV. With spin–orbit shifts added, HSE06's one-electron levels missed 21 measured depths by 0.30 eV on average (14% of the gap, against a mark of 10%), mostly by being shallower, and ordered 87% of clearly different pairs rightly. Its charge transition levels missed 12 by 0.29 eV (15%), the screened hybrid's by 0.27 (14%), and both ordered only 55% rightly. HSE06 had the measured type of doping in 24 of 26 cases, and the site, shape or spin in 10 of 14, some of them measured on thicker crystals, and two hosts' ionisation energies missed by 3% on average. Before doubtful measurements were set aside those were 25 of 29, 10 of 15 and, for three hosts, 6%. No formation energy was checked against a measurement. In r²SCAN+rVV10, and mostly in Mo and W dichalcogenides, a cell about twice as large moved formation energies and levels by 0.02 eV on average (under 1% of the mean energy or gap), though a shallow carrier's can move by 0.2. In that functional VASP repeated 49 formation energies to 0.02 eV on average (0.7% of their mean size), and 99 levels to under 0.01 eV (0.3% of the gap). In 59 cases from across this kind, a search with three times the starts found an HSE06 state that was over 0.1 eV lower (4% of a typical gap) at 10 of 195 charges, by up to 0.85 eV, though at none in a Mo or W dichalcogenide.", "definitions": "A defect counts as named while its guests stay near their sites and no other atom leaves its own by most of a bond. Other defects of the same atoms, such as swaps, weren't searched in full. Charge transition levels are thermodynamic, between the lowest shapes and spins found at each charge, and include the weakly screened energy of charging a sheet in vacuum. Of the band gaps, only the screened hybrid's and G₀W₀'s have that energy too, so a level just beyond another method's edge (a negative depth) can be inside a free sheet's gap. The screened hybrid's depths can be a few tenths of an eV too large, as its gap is mostly wider than G₀W₀'s and lacks spin–orbit coupling. A substrate or a dielectric would narrow the gap, and make donors and acceptors shallower. A carrier spreads over the cell if its mean weight on the outer half of the atoms is over 60% of that on all. A charge that is only such a carrier isn't counted, and a method that doesn't hold a charge has no value for its levels. A defect that is positive at mid-gap acts as a donor, and one that is negative as an acceptor, while a neutral one may still be a deep trap. There two charges are given where a level lies within 0.1 eV, and a neutral defect's spread carrier counts as given up. The screening length is 2π times the in-plane polarisability. One-electron levels are Kohn–Sham eigenvalues above that method's valence band, aligned by the far atoms with no charge correction. They're among the ten bands on either side of the last filled one, less those that spread over the cell. Without spin or spin–orbit coupling each holds two electrons. HSE06's solid reservoirs have r²SCAN+rVV10's cells, which are scaled to its own minimum unless they hold layers, chains or molecules. In a limit that is rich in one of the host's elements, the monolayer sets the other's, and no further compound is considered. A method in which the monolayer is unstable against its elements has no such limits. Heights count from the bent sheet, and nearest atoms are in Å from the defect's middle, with z along the normal. Moments are Hirshfeld's. A small v is a vacancy.", "notes": ["S_Ti(-1) is counted, in r²SCAN+rVV10 and the runs that start from it, with another shape. There: One S lies 1.08 Å outwards and 0.73 Å sideways from a site of S, with 1 S at 2.00 Å and 1 Ti at 2.71 Å. One S lies 1.02 Å sideways from a site of Ti, with 2 S at 2.06 and 2.23 Å and 1 Ti at 2.52 Å. From it, that site's other neighbours are 5 S at 2.60, 3.26, 3.33, 3.36 and 3.61 Å. Those two sites are 2.49 Å apart.", "In HSE06 the level to the charge +2 lies well inside the valence band, and isn't listed.", "In HSE06 the level to the charge -2 lies well inside the conduction band, and isn't listed."], "host_values": {"lattice_constants_Å": {"HSE06": [3.395, 5.007], "r²SCAN+rVV10": [3.401, 5.007], "rev-vdW-DF2": [3.396, 4.993]}, "bonds_in_HSE06_Å": {"S–S": [2.03], "Ti–S": [2.44, 2.47, 2.66]}, "band_gap_eV": {"HSE06": 1.09, "screened hybrid": 1.51, "r²SCAN+rVV10": 0.52, "rev-vdW-DF2": 0.3, "r²SCAN+rVV10 with spin–orbit coupling": 0.52, "G₀W₀ from r²SCAN, on HSE06's structure": 1.37}, "valence_band_from_the_vacuum_eV": {"HSE06": -5.76, "screened hybrid": -6.03, "r²SCAN+rVV10": -5.59, "rev-vdW-DF2": -5.58, "r²SCAN+rVV10 with spin–orbit coupling": -5.59}, "static_screening_length_in_r²SCAN+rVV10_Å": 69.6, "formation_energy_eV_per_formula_unit": {"HSE06": -4.48, "r²SCAN+rVV10": -4.47, "rev-vdW-DF2": -4.16}}, "formation_energy_when_neutral_eV": {"from α-S and hcp Ti": {"HSE06": 6.75, "r²SCAN+rVV10": 6.49, "rev-vdW-DF2": 5.87}, "Ti-rich": {"HSE06": 8.24, "r²SCAN+rVV10": 7.98, "rev-vdW-DF2": 7.25}, "S-rich": {"HSE06": 2.26, "r²SCAN+rVV10": 2.02, "rev-vdW-DF2": 1.71}}, "charge_with_the_Fermi_level_at_mid_gap": {"HSE06": "0", "screened hybrid": "0", "r²SCAN+rVV10": "0", "rev-vdW-DF2": "0"}, "charges_stable_within_the_gap": {"HSE06": [0], "screened hybrid": [1, 0]}, "charge_transition_levels": [{"transition": "(+1/0)", "caution": "Some of these results are doubtful; see the notes after them.", "from_the_vacuum_eV": {"HSE06": -5.82, "screened hybrid": -5.87, "r²SCAN+rVV10": -5.9, "r²SCAN+rVV10 with spin–orbit coupling": -5.9}, "above_the_valence_band_eV": {"HSE06": -0.05, "screened hybrid": 0.16, "r²SCAN+rVV10": -0.31, "r²SCAN+rVV10 with spin–orbit coupling": -0.31}, "below_the_conduction_band_eV": {"HSE06": 1.14, "screened hybrid": 1.35, "r²SCAN+rVV10": 0.83, "r²SCAN+rVV10 with spin–orbit coupling": 0.83}, "notes_on_the_results": {"caution": ["At the charge +1 the carrier is lower when spread over the cell in r²SCAN+rVV10, where a higher state that holds it is counted."]}}, {"transition": "(0/-1)", "caution": "Some of these results are doubtful; see the notes after them.", "from_the_vacuum_eV": {"HSE06": -4.44, "screened hybrid": -4.49, "r²SCAN+rVV10": -4.32, "rev-vdW-DF2": -4.37, "r²SCAN+rVV10 with spin–orbit coupling": -4.32}, "above_the_valence_band_eV": {"HSE06": 1.33, "screened hybrid": 1.53, "r²SCAN+rVV10": 1.27, "rev-vdW-DF2": 1.21, "r²SCAN+rVV10 with spin–orbit coupling": 1.27}, "below_the_conduction_band_eV": {"HSE06": -0.23, "screened hybrid": -0.03, "r²SCAN+rVV10": -0.75, "rev-vdW-DF2": -0.91, "r²SCAN+rVV10 with spin–orbit coupling": -0.75}, "notes_on_the_results": {"caution": ["At the charge -1, r²SCAN+rVV10 has another shape or spin than HSE06, and rev-vdW-DF2 starts from that. At the charge -1 the carrier is lower when spread over the cell in HSE06 and r²SCAN+rVV10, where a higher state that holds it is counted."]}}], "agreement_of_the_methods": "HSE06, r²SCAN+rVV10 and rev-vdW-DF2 agree on the sign of the formation energy from the elements, and span 0.88 eV, or 13% of the largest. HSE06, screened hybrid, r²SCAN+rVV10 and rev-vdW-DF2 agree on its charge at mid-gap. From the vacuum, the 3 functionals' (+1/0) levels span 0.08 eV, or 7% of HSE06's gap. From the vacuum, the 4 functionals' (0/-1) levels span 0.17 eV, or 16% of HSE06's gap.", "states": [{"charge": 1, "method": "HSE06", "net_spin_μB": 1, "structure": "One S lies 0.43 Å inwards and 0.45 Å sideways from a site of Ti, with 4 S at 2.09, 2.13, 2.33 and 2.42 Å. From it, that site's other neighbours are 4 S at 3.00, 3.08, 3.19 and 3.37 Å.", "largest_moments_μB": ["S 0.43", "S 0.35", "Ti 0.06"], "Bader_charges_e": ["S +0.29"], "one_electron_levels_in_the_gap_eV": {"HSE06": ["0.73: down, empty, 87% on S, 13% on Ti"], "r²SCAN+rVV10 with spin–orbit coupling": ["0.16: empty"]}, "charge_correction_eV": 0.69, "nearest_atoms": ["S 0.00 0.00 0.93", "S -1.56 0.39 -0.40", "S 0.18 -2.06 0.39", "S 1.83 0.39 -0.46", "S -1.57 -0.58 2.68", "S 0.16 3.04 0.43", "S 2.11 -0.54 2.99", "S 2.19 1.42 3.06", "S -1.91 1.35 3.10", "Ti -3.37 0.45 1.45", "Ti 3.60 0.44 1.35", "Ti -1.61 -2.11 -1.35", "Ti 1.89 -2.04 -1.37"]}, {"charge": 0, "method": "HSE06", "net_spin_μB": 0, "structure": "One S lies 0.22 Å inwards and 0.48 Å sideways from a site of Ti, with 5 S at 2.13 and 2.35 (×4) Å. From it, that site's other neighbours are 3 S at 3.18 Å.", "Bader_charges_e": ["S +0.35"], "one_electron_levels_in_the_gap_eV": {"HSE06": [], "r²SCAN+rVV10 with spin–orbit coupling": []}, "nearest_atoms": ["S 0.00 0.00 1.13", "S 0.00 2.01 0.41", "S 1.73 -0.43 -0.41", "S -1.73 -0.43 -0.41", "S 1.66 0.52 2.71", "S -1.66 0.52 2.71", "S 0.00 -3.10 0.40", "S 2.07 -1.40 3.10", "S -2.07 -1.40 3.10", "Ti 3.45 -0.49 1.39", "Ti -3.45 -0.49 1.39", "Ti 1.75 1.98 -1.34", "Ti -1.75 1.98 -1.34"], "next_states_found": [{"higher_by_eV": {"HSE06": 0.68}, "net_spin_μB": 0, "structure": "One S lies 1.11 Å outwards and 0.84 Å sideways from a site of S, with 1 S at 2.00 Å and 1 Ti at 2.67 Å. One S lies 0.35 Å outwards and 0.93 Å sideways from a site of S, with 1 S at 1.95 Å and 1 Ti at 2.40 Å. One S lies 0.11 Å outwards and 1.06 Å sideways from a site of Ti, with 2 S at 2.05 and 2.15 Å and 1 Ti at 2.49 Å. From it, that site's other neighbours are 4 S at 2.70, 3.28, 3.41 and 4.17 Å. Of the host's atoms, these have drawn apart: S–Ti from 2.47 to 3.03 Å (×2)."}]}, {"charge": -1, "method": "HSE06", "net_spin_μB": 1, "structure": "One S lies 0.21 Å inwards and 0.15 Å sideways from a site of Ti, with 4 S at 2.21 (×2) and 2.40 (×2) Å. From it, that site's other neighbours are 4 S at 2.72, 3.00 and 3.25 (×2) Å.", "largest_moments_μB": ["S 0.25", "S 0.10", "S 0.10", "S 0.08", "S 0.07", "S 0.07"], "Bader_charges_e": ["S +0.26"], "one_electron_levels_in_the_gap_eV": {"HSE06": ["0.54: up, filled, 85% on S, 15% on Ti", "0.02: down, filled, 88% on S, 12% on Ti", "0.15: down, filled, 80% on S, 20% on Ti"], "r²SCAN+rVV10 with spin–orbit coupling": ["0.04: filled"]}, "charge_correction_eV": 0.72, "nearest_atoms": ["S 0.00 0.00 1.19", "S 1.64 -0.15 -0.30", "S -1.64 -0.15 -0.30", "S -1.66 0.73 2.77", "S 1.66 0.73 2.77", "S 0.00 2.62 0.43", "S 0.00 -2.90 0.41", "S 2.22 -1.13 3.27", "S -2.22 -1.13 3.27", "Ti -3.44 -0.20 1.45", "Ti 3.44 -0.20 1.45"], "next_states_found": [{"higher_by_eV": {"HSE06": 0.09}, "net_spin_μB": 1, "structure": "One S lies 1.09 Å outwards and 0.83 Å sideways from a site of S, with 1 S at 2.00 Å and 1 Ti at 2.66 Å. One S lies 0.07 Å outwards and 1.04 Å sideways from a site of Ti, with 2 S at 2.04 and 2.16 Å and 1 Ti at 2.50 Å. From it, that site's other neighbours are 5 S at 2.67, 3.30, 3.38, 3.42 and 3.67 Å. Those two sites are 2.46 Å apart."}]}], "lowest_neutral_shapes_of_the_search": [{"method": "r²SCAN+rVV10, roughly, in the small cell", "above_the_lowest_eV": 0.0, "net_spin_μB": 0, "structure": "One S lies 0.22 Å inwards and 0.49 Å sideways from a site of Ti, with 5 S at 2.16 and 2.37 (×4) Å. From it, that site's other neighbours are 3 S at 3.17 Å."}, {"method": "r²SCAN+rVV10, roughly, in the small cell", "above_the_lowest_eV": 0.58, "net_spin_μB": 0, "structure": "One S lies 0.41 Å outwards and 0.92 Å sideways from a site of S, with 1 S at 1.96 Å and 1 Ti at 2.42 Å. One S lies 0.67 Å outwards and 1.26 Å sideways from a site of Ti, with 2 S at 2.07 and 2.15 Å. From it, that site's other neighbours are 5 S at 3.20, 3.23, 3.30, 3.52 and 4.16 Å. Those two sites are 2.49 Å apart."}, {"method": "r²SCAN+rVV10, roughly, in the small cell", "above_the_lowest_eV": 0.81, "net_spin_μB": 0, "structure": "One S lies 0.92 Å outwards and 1.12 Å sideways from a site of S, with 1 S at 2.00 Å and 1 Ti at 2.46 Å. One S lies 1.06 Å sideways from a site of Ti, with 3 S at 2.14, 2.19 and 2.38 Å and 1 Ti at 2.91 Å. From it, that site's other neighbours are 4 S at 2.60, 3.12, 3.50 and 3.68 Å. Those two sites are 2.49 Å apart."}], "run_times": ["r²SCAN+rVV10 single point in our DFT code (64 atoms): 19 s on 4 vCPUs (AMD EPYC).", "r²SCAN+rVV10 rough relaxations of the search, up to eight in turn, in our DFT code, 19 runs (64 atoms): 27 to 2,148 s each on 4 vCPUs (AMD EPYC, Intel Xeon).", "relaxations with a learned potential, and not DFT (64 atoms): 12 s on one shared H100.", "relaxations with the learned potential PET-MAD, and not DFT (64 atoms): 112 s on 16 vCPUs (Intel Xeon).", "r²SCAN+rVV10 single point in our DFT code, 7 runs (192 atoms): 58 to 308 s each on 16 vCPUs (AMD EPYC, Intel Xeon).", "r²SCAN+rVV10 relaxation in our DFT code, 18 runs (192 atoms): 106 to 1,176 s each on 16 vCPUs (AMD EPYC, Intel Xeon).", "HSE06 single point in our DFT code (192 atoms): 14 s on one H200.", "HSE06 relaxation in our DFT code, 11 runs (192 atoms): 17 to 47 s each on one H100.", "HSE06 relaxation in our DFT code, 6 runs (192 atoms): 695 to 1,353 s each on 16 vCPUs (AMD EPYC, AMD EPYC 9755, Intel Xeon).", "HSE06 search for a lower electronic state in our DFT code, 8 runs (192 atoms): 44 to 82 s each on one H100.", "r²SCAN+rVV10 search for a lower electronic state in our DFT code, 6 runs (192 atoms): 227 to 2,266 s each on 16 vCPUs (AMD EPYC, Intel Xeon).", "screened hybrid single point in our DFT code (192 atoms): 42 s on one H200.", "screened hybrid single point with a search for a lower electronic state in our DFT code, 5 runs (192 atoms): 55 to 131 s each on one H100.", "rev-vdW-DF2 single point in our DFT code (192 atoms): 39 s on 16 vCPUs (AMD EPYC).", "rev-vdW-DF2 relaxation with a search for a lower electronic state in our DFT code, 5 runs (192 atoms): 98 to 799 s each on 16 vCPUs (AMD EPYC, Intel Xeon).", "r²SCAN+rVV10 spin–orbit single point in our DFT code (192 atoms): 20 s on one H200.", "r²SCAN+rVV10 spin–orbit single point with a search for a lower electronic state in our DFT code, 5 runs (192 atoms): 26 to 50 s each on one H100.", "HSE06 search for a lower electronic state in our DFT code, in which at least one calculation stopped for want of memory (192 atoms): 1,801 s on 16 vCPUs (AMD EPYC 9755)."]}